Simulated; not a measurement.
{"formula": "LaIr3", "space_group": "R-3m", "property": "relaxed structure and ground state", "method": {"name": "vdW-DF3-opt2", "program": "VASP 6.6.1", "in_general": "The crystal is relaxed with density functional theory in VASP, a plane-wave PAW code, using vdW-DF3-opt2, a nonlocal van der Waals functional, with spin. DFT starts from a learned potential's guess (PET-MAD or PET-OMat) where that lies near the starting structure, and from the starting structure too where the guess goes far. A few collinear magnetic orders are tried wherever a moment survives, and the relaxation keeps the starting symmetry unless such an order lowers it. All this is at 0 K, for perfectly ordered crystals, without zero-point energy, spin–orbit coupling or a Hubbard U. VASP gives the energies, forces and stresses, and our own optimiser moves the atoms and the cell, with the stress corrected for the finite cutoff."}, "structure": {"cell": {"a": 5.376, "c": 26.545}, "sites": [["La", "3a", 0, 0, 0], ["La", "6c", 0, 0, 0.1399], ["Ir", "3b", 0, 0, 0.5], ["Ir", "6c", 0, 0, 0.3318], ["Ir", "18h", 0.1648, 0.8352, 0.4137]], "relaxed_in": "vdW-DF3-opt2", "starting_structure": "a calculated one from the Materials Project", "before_relaxation": {"space_group": "R-3m", "cell": {"a": 5.393, "c": 26.583}, "sites": [["La", "3a", 0, 0, 0], ["La", "6c", 0, 0, 0.1396], ["Ir", "3b", 0, 0, 0.5], ["Ir", "6c", 0, 0, 0.3313], ["Ir", "18h", 0.1641, 0.8359, 0.4134]]}}, "values": {"volume_Å3_per_atom": 18.46, "density_g_per_cm3": 16.1, "formation_energy_eV_per_atom": -0.529, "band_gap_eV": 0.0, "magnetic_order": "none"}, "notes_on_the_results": {"notes": ["Relaxed LaIr₃: space group R-3m, 12 atoms in the primitive cell, 18.46 Å³ per atom, 16.10 g/cm³", "Neighbours: La1 has 18 Ir (6 at 3.10 and 12 at 3.43 Å) and 2 La at 3.71 Å. La2 has 12 Ir (6 at 3.12, 3 at 3.18 and 3 at 3.39 Å) and 4 La (3 at 3.41 and 1 at 3.71 Å). Ir1 has 6 Ir at 2.76 Å and 6 La at 3.18 Å [icosahedron]. Ir2 has 9 Ir (3 at 2.62, 3 at 2.66 and 3 at 3.10 Å) and 3 La at 3.10 Å. Ir3 has 7 Ir at 2.62 to 2.76 Å and 5 La (2 at 3.12, 1 at 3.39 and 2 at 3.43 Å) [icosahedron].", "Formation energy: −0.529 eV per atom, from double hcp La (space group P6_3/mmc) and fcc Ir (space group Fm-3m).", "Magnetism: no moments. No lower state came from starting with parallel or opposed spins.", "Band gap (vdW-DF3-opt2): none, so it is a metal. The density of states at the Fermi level, averaged over about 0.1 eV, is 0.95 per eV per atom."]}, "run_times": {"this_calculation": ["VASP, vdW-DF3-opt2 single point, 13 runs (12 atoms): from 69 s (25 k-points, spin-polarised, light settings) to 4.9 min (108 k-points, spin-polarised, light settings) on 16 vCPUs, summing to 46 min.", "The learned potential PET-OMat, finite-difference Hessian to precondition DFT's relaxation, 2 runs (12 atoms): 8 to 12 s each on 4 vCPUs (Intel Xeon).", "VASP, vdW-DF3-opt2 relaxation, 2 runs (12 atoms): 7.5 min (108 k-points, 4 steps) and 9.8 min (242 k-points, 3 steps) on 16 vCPUs (Intel Xeon).", "VASP, vdW-DF3-opt2 single point with band energies (12 atoms, 242 k-points, bands at 68 k-points): 5.3 min on 16 vCPUs (AMD EPYC).", "Together these used 18 vCPU-hours."]}}